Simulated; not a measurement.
{"property": "formation energy of a set of charged defects, by several methods", "host": "SrCl2", "host_structure": "fluorite-type", "defect": "Frenkel pair of Cl", "definition": "The energy to make a vacancy of Cl and an interstitial Cl, which was relaxed from the centre of an empty cube, with the defects far apart and fully charged.", "in_every_method": "The structures are r²SCAN's, in fixed supercells on the host's r²SCAN lattice, and the other methods' values are at those. A method shares the doubts of those that it builds on. There is no zero-point, thermal or spin–orbit term, and the two functionals have no added dispersion term. The supercells have no spin polarisation.", "check_against_measurements": "The measured energies were of five alkali halides and three fluorite-type fluorides, and are themselves unsure by 0.1 to 0.3 eV. None was of doubly charged defects, for which the error from the cell's size is likely to be several times as large.", "methods": [{"method": "r²SCAN", "program": "dft", "how": "Plane-wave PAW DFT at 520 eV, in 324 sites. The structures were relaxed with Γ alone, and the value is from single points with one mean-value k-point. It includes 0.27 eV for the periodic images, as point charges in r²SCAN's static permittivity of 7.3.", "known_error": "It missed 8 measured pair energies of halides by 0.20 eV on average (at worst 0.31 too low).", "formation_energy_eV": 2.02}, {"method": "HSE06", "program": "dft", "how": "r²SCAN's value, plus the change from r²SCAN to HSE06 in self-consistent single points, in 96 sites at 520 eV with one mean-value k-point.", "known_error": "It missed 8 measured pair energies of halides by 0.32 eV on average (at worst 0.52 too low).", "formation_energy_eV": 2.02}, {"method": "RPA+ on r²SCAN's orbitals", "program": "dft", "how": "r²SCAN's value, plus the change from r²SCAN to exact exchange with random-phase correlation and a local short-range correction, evaluated once on r²SCAN's orbitals. That is for the whole cell of 96 sites at 500 eV, without the cores' correlation, at the one k-point (½, ½, 0).", "known_error": "It missed 8 measured pair energies of halides by 0.12 eV on average (at worst 0.31 too high).", "formation_energy_eV": 2.11, "each_run_with_its_scf": ["39.3 minutes on 32 vCPUs, with 31 GiB", "38.7 minutes on 32 vCPUs, with 31 GiB", "40.9 minutes on 32 vCPUs, with 31 GiB"]}, {"method": "RPA+ on HSE06's orbitals", "program": "dft", "how": "HSE06's value, plus the change from HSE06 to exact exchange with random-phase correlation and a local short-range correction, evaluated once on HSE06's orbitals. That is for the whole cell of 96 sites at 500 eV, without the cores' correlation, at the one k-point (½, ½, 0).", "known_error": "It missed 8 measured pair energies of halides by 0.12 eV on average (at worst 0.31 too high).", "formation_energy_eV": 2.11, "each_run_with_its_scf": ["52.7 minutes on 32 vCPUs, with 38 GiB", "54.4 minutes on 32 vCPUs, with 38 GiB", "57.8 minutes on 32 vCPUs, with 38 GiB"]}, {"method": "CCSD(T) embedded in RPA+", "program": "dft", "how": "The value in RPA+ on HSE06's orbitals, plus the change when coupled cluster with singles, doubles and perturbative triples replaces it for 40 electrons on and around 1 Cl and 4 Sr, and in turn for 64 electrons on and around 8 Cl in the perfect crystal, and for the same region with its defect, in the same cell and at the same k-point. It keeps about 8 to 11 virtual natural orbitals for each occupied one, with an MP2 correction for more. The rest of the crystal stays in RPA+.", "known_error": "It missed 8 measured pair energies of halides by 0.26 eV on average (at worst 0.57 too low). That is further than RPA+ or r²SCAN, partly from its few virtual orbitals: 18 for each occupied one raised NaCl's by 0.27 eV, though 20 hardly moved LiF's.", "doubts": ["Some of these results are doubtful; see the notes after them."], "formation_energy_eV": 2.01, "each_run_with_its_scf_and_rpa": ["112.8 minutes on 32 vCPUs, with 40 GiB", "95.5 minutes on 32 vCPUs, with 39 GiB", "127.8 minutes on 60 vCPUs, with 76 GiB", "142.3 minutes on 60 vCPUs, with 85 GiB"], "notes_on_the_results": {"doubts": ["Each defect's region reaches only its nearest neighbours, which are cations for one and anions for the other, though the next ions are only 15% further away in the perfect crystal. So the two regions' errors needn't cancel, and no larger region was tried."]}}], "warnings_in_those_runs": {"correlation_precision": "With these settings, the correlated method runs partly below double precision."}, "structures": {"about": "r²SCAN's places in the smaller cell, in Å, of the atoms near the change, in the perfect crystal and then with each defect. A star marks CCSD(T)'s region.", "unit_cell_ang": [[6.994, 0.0, 0.0], [0.0, 6.994, 0.0], [0.0, 0.0, 6.994]], "supercell_ang": [[13.989, 0.0, 0.0], [0.0, 13.989, 0.0], [0.0, 0.0, 13.989]], "atoms": [["Cl* 0.00 0.00 0.00 → absent", "Sr* -1.75 -1.75 -1.75 → -1.89 -1.89 -1.89", "Sr* -1.75 1.75 1.75 → -1.89 1.89 1.89", "Sr* 1.75 -1.75 1.75 → 1.89 -1.89 1.89", "Sr* 1.75 1.75 -1.75 → 1.89 1.89 -1.89", "Cl 0.00 0.00 3.50 → 0.00 0.00 3.21", "Cl 3.50 0.00 0.00 → 3.21 0.00 0.00", "Cl 0.00 3.50 0.00 → 0.00 3.21 0.00", "Cl 0.00 -3.50 0.00 → 0.00 -3.21 0.00", "Cl -3.50 0.00 0.00 → -3.21 0.00 0.00", "Cl 0.00 0.00 -3.50 → 0.00 0.00 -3.22"], ["Cl* absent → 0.00 0.00 0.00", "Cl* -1.75 -1.75 -1.75 → -1.86 -1.86 -1.86", "Cl* -1.75 -1.75 1.75 → -1.86 -1.86 1.86", "Cl* -1.75 1.75 1.75 → -1.86 1.86 1.86", "Cl* -1.75 1.75 -1.75 → -1.86 1.86 -1.86", "Cl* 1.75 -1.75 -1.75 → 1.86 -1.86 -1.86", "Cl* 1.75 -1.75 1.75 → 1.86 -1.86 1.86", "Cl* 1.75 1.75 1.75 → 1.86 1.86 1.86", "Cl* 1.75 1.75 -1.75 → 1.86 1.86 -1.86"]]}, "run_times": ["r²SCAN relaxation of the crystal, in the DFT code (12 atoms): 18 s on 16 vCPUs (AMD EPYC).", "r²SCAN relaxation, in the DFT code, 4 runs (95 to 325 atoms): 41 to 227 s each on 16 vCPUs (AMD EPYC).", "r²SCAN single point, in the DFT code, 6 runs (95 to 325 atoms): 17 to 341 s each on 16 vCPUs (AMD EPYC).", "HSE06 single point, in the DFT code, 3 runs (95 to 97 atoms): 121 to 175 s each on 16 vCPUs (AMD EPYC, Intel Xeon).", "RPA+ single point on r²SCAN's orbitals, in the DFT code, 3 runs (95 to 97 atoms): 2,326 to 2,455 s each on 32 vCPUs (AMD EPYC).", "RPA+ single point on HSE06's orbitals, in the DFT code, 3 runs (95 to 97 atoms): 3,162 to 3,467 s each on 32 vCPUs (AMD EPYC).", "CCSD(T) within RPA+ single point on HSE06's orbitals, in the DFT code, 2 runs (95 to 96 atoms): 5,729 to 6,769 s each on 32 vCPUs (AMD EPYC).", "CCSD(T) within RPA+ single point on HSE06's orbitals, in the DFT code, 2 runs (96 to 97 atoms): 7,667 to 8,541 s each on 60 vCPUs (Intel Xeon)."]}